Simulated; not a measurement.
{"formula": "In2O3", "space_group": "Pnma", "property": "effective masses", "method": {"name": "r²SCAN without spin–orbit coupling or phonons, as the bare bands' conductivity masses, averaged over each edge's carriers at 300 K", "program": "The DFT code and BoltzTraP2 26.3.1"}, "notes": ["A carrier's mass is the harmonic mean over directions.", "The distance to the next band is the least at one k-point, among the states within 0.1 eV of the edge.", "Coordinates of k are in the reciprocal axes of the conventional cell.", "The remaining notes are on the crystal's structure and ground state.", "The gap of an oxide of Zn, Cd, In or tetravalent Sn in r²SCAN is often half the real one."], "caution": "Some of these results are doubtful; see the notes after them.", "values": {"electron_mass_mₑ": 0.15, "electron_masses_by_direction_mₑ": {"along a": 0.14, "along b": 0.16, "along c": 0.16}, "electron_density_of_states_mass_mₑ": 0.15, "effective_density_of_conduction_states_at_300_K_per_cm3": 1.4e+18, "conduction_bottom_at": "Γ", "distance_to_the_next_conduction_band_eV": 1.81, "hole_mass_mₑ": 2.7, "hole_masses_by_direction_mₑ": {"along a": 1.5, "along b": 3.9, "along c": 5.0}, "hole_density_of_states_mass_mₑ": 5.0, "effective_density_of_valence_states_at_300_K_per_cm3": 2.8e+20, "valence_top_at": "zone-boundary point k = (0, 0.5, 0)", "distance_to_the_next_valence_band_eV": 0.0}, "measured": ["Measured on In2O3 (Ia-3): electron mass 0.3 m_e (density-of-states).", "Measured on In2O3 (cubic, Ia-3): electron mass 0.3 m_e.", "Measured on In2O3 (Ia-3): electron mass 0.3 m_e (crystalline)."], "structure": {"cell": {"a": 5.733, "b": 3.162, "c": 13.083}, "sites": [["In", "4c", 0.2022, 0.25, 0.1863], ["In", "4c", 0.2607, 0.25, 0.9465], ["O", "4c", 0.0181, 0.25, 0.4078], ["O", "4c", 0.1505, 0.25, 0.7766], ["O", "4c", 0.3802, 0.25, 0.5669]], "relaxed_in": "r²SCAN", "starting_structure": "a calculated one from the Open Quantum Materials Database"}, "ground_state": {"method": "r²SCAN", "program": "dft", "energy_above_hull_meV_per_atom": 223, "magnetic_order": "none"}, "notes_on_the_results": {"notes": ["Two bands meet at the valence top.", "The gap of these bands, 0.90 eV, is well under HSE06's with spin–orbit coupling, 1.68, so a light band's mass is probably too light.", "The remaining notes are on the crystal's structure and ground state.", "The crystal lies 223 meV per atom above another structure of this formula, a measured one (COD 2310009) in space group Ia-3."], "on_the_method": {"known_error": "These bands' gap is far from HSE06's, which our tests don't cover, and a light band's mass can then be off by a factor of two or more."}}, "run_times": {"this_property": ["r²SCAN single point with band energies, 6 runs (20 atoms, 100 k-points): from 8 s (bands at 56 k-points) to 17 s (bands at 320 k-points) on 16 vCPUs (AMD EPYC), summing to 81 s.", "BoltzTraP2, band interpolation and Boltzmann transport (20 atoms, 11 bands, 601 irreducible k-points): 34 s on 4 vCPUs (AMD EPYC).", "Together these used 24 vCPU-minutes."]}}